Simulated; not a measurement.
{"formula": "La4NiGa3", "space_group": "Pmm2", "property": "optical response and colour of a metal", "method": {"name": "r²SCAN", "program": "dft", "known_error": "In our tests on 21 metals, its reflectance near 633 nm missed the measured one by 4 percentage points in the median, but by 19 to 28 in copper, TiN and AuAl₂, and in an earlier test by 38 in VN."}, "notes": ["The spectrum is that of independent particles, without local fields or spin–orbit coupling. The free electrons' damping isn't calculated, but taken as 0.1 eV. The transitions between bands are smeared by 0.1 eV, and their lifetimes, which would smooth peaks and dips, are left out.", "A reflectance is a flat surface's at normal incidence, and the colour is that of its mirror reflection in daylight. They and ε are means over polarisations. The film is free-standing and has that mean ε, and the sunlight is AM1.5G. The sphere is far smaller than the wavelength, and a value for a range is a mean over photon energy.", "r²SCAN misplaces the f levels of La, so the transitions from or to them are unreliable.", "The lowest plasmon is taken as the first energy at which ε₁ rises through zero with an ε₂ under 2, or under 5 if that zero is sharp. The strongest peak of energy loss can lie far higher. Over 8 eV ε₁ often grazes zero, so the plasmon can be many eV wide, and another zero could have counted. Its energy hasn't been tested against measurement."], "values": {"unscreened_plasma_energy_of_free_electrons_eV": 2.39, "least_unscreened_plasma_energy_over_polarisations_eV": 2.18, "polarisation_of_plasmon_and_onset": "along a", "lowest_plasmon_eV": 12.01, "interband_onset_eV": null, "reflectance_percent": {"450 nm": 54, "550 nm": 57, "633 nm": 57, "650 nm": 57}, "permittivity_at_633_nm": {"ε1": -1.7, "ε2": 24}, "interband_ε2": {"0.5 eV": 56, "0.75 eV": 45, "1 eV": 36, "1.25 eV": 29, "1.5 eV": 24, "2 eV": 23, "3 eV": 10, "5 eV": 6.6}, "plasmonic_quality_−ε1/ε2_at_633_nm": 0.07, "colour_CIELAB": {"L*": 80, "a*": -2, "b*": 2, "C*": 3}, "sunlight_absorbed_by_an_opaque_piece_percent": 42, "daylight_through_a_10_nm_film_percent": 21, "width_of_hyperbolic_range_eV": 0.0, "absorption_of_a_small_sphere_in_water_um2_per_um3": {"400 to 700 nm": 17, "700 to 1350 nm": 5.2}, "mean_interband_ε2_from_800_to_2500_nm": 36}, "structure": {"cell": {"a": 4.316, "b": 4.599, "c": 10.657}, "sites": [["La", "1a", 0, 0, 0], ["La", "1b", 0, 0.5, 0.4509], ["La", "1c", 0.5, 0, 0.6876], ["La", "1d", 0.5, 0.5, 0.1871], ["Ni", "1a", 0, 0, 0.2681], ["Ga", "1b", 0, 0.5, 0.7618], ["Ga", "1c", 0.5, 0, 0.3818], ["Ga", "1d", 0.5, 0.5, 0.901]], "relaxed_in": "r²SCAN", "starting_structure": "a calculated one from the Alexandria database"}, "ground_state": {"method": "r²SCAN", "program": "dft", "energy_above_hull_meV_per_atom": 40, "magnetic_order": "none"}, "notes_on_the_results": {"notes": ["The free electrons' plasma energy is 2.39 eV (2.6 along a, 2.3 along b and 2.2 along c). The plasmon is given for light polarised along a, where the crystal conducts best. That polarisation's ε₁ first rises through zero at 1.48 eV, but with an ε₂ of 18 that is too damped to count as a plasmon. The lowest zero that is sharp, or has little loss, is the plasmon at 12.01 eV.", "For light polarised along a, the ε₂ of the transitions between bands is already over 1 at 0.3 eV, the lowest energy that is looked at, so no onset is given. A clear window, in which it stays under 1 just above the plasmon, is looked for only where the plasmon lies under 5 eV.", "At 633 nm, by axis, ε is 0.76 + 21i along a, −1.8 + 21i along b and −4.1 + 29i along c. Depending on the polarisation, it reflects 54% along a, 56% along b and 62% along c, a contrast of 8 points.", "The absorption of a small sphere of it in water has no strong, clear peak between 0.5 and 5 eV, but rises to 80 μm² per μm³ by 5 eV. The sphere's plasmon needs ε₁ near −3.5 and a small ε₂.", "From 0.3 eV, the lowest energy that is looked at, to 1.48 eV, ε₁ is negative for one polarisation and positive for another, and that is the widest of several such stretches. But to count as hyperbolic it has to be larger in size than ε₂ in both, and no such range is 0.05 eV wide. Within that stretch it comes nearest at 0.84 eV, where ε is −10 + 40i along a, 8.7 + 34i along b and 6.6 + 48i along c."]}, "run_times": {"this_property": ["r²SCAN single point with independent-particle optics (8 atoms, 288 k-points, 112 empty bands, k·p interpolation between the k-points): 30 min on 4 vCPUs (AMD EPYC)."]}}